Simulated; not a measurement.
{"formula": "Pd3Bi4", "space_group": "C2/m", "property": "optical response and colour of a metal", "method": {"name": "r²SCAN", "program": "dft", "known_error": "In our tests on 21 metals, its reflectance near 633 nm missed the measured one by 4 percentage points in the median, but by 19 to 28 in copper, TiN and AuAl₂, and in an earlier test by 38 in VN."}, "notes": ["The spectrum is that of independent particles, without local fields or spin–orbit coupling. The free electrons' damping isn't calculated, but taken as 0.1 eV. The transitions between bands are smeared by 0.1 eV, and their lifetimes, which would smooth peaks and dips, are left out.", "A reflectance is a flat surface's at normal incidence, and the colour is that of its mirror reflection in daylight. They and ε are means over polarisations. The film is free-standing and has that mean ε, and the sunlight is AM1.5G. The sphere is far smaller than the wavelength, and a value for a range is a mean over photon energy.", "The lowest plasmon is taken as the first energy at which ε₁ rises through zero with an ε₂ under 2, or under 5 if that zero is sharp. The strongest peak of energy loss can lie far higher. Over 8 eV ε₁ often grazes zero, so the plasmon can be many eV wide, and another zero could have counted. Its energy hasn't been tested against measurement."], "structure": {"cell": {"a": 13.344, "b": 4.399, "c": 5.897, "beta": 106.67}, "sites": [["Pd", "2a", 0, 0, 0], ["Pd", "4i", 0.2239, 0, 0.3249], ["Bi", "4i", 0.1721, 0, 0.8148], ["Bi", "4i", 0.4266, 0, 0.6876]], "relaxed_in": "r²SCAN", "starting_structure": "a calculated one from the Alexandria database"}, "values": {"unscreened_plasma_energy_of_free_electrons_eV": 4.99, "least_unscreened_plasma_energy_over_polarisations_eV": 4.33, "polarisation_of_plasmon_and_onset": "in the direction in which the crystal conducts best", "lowest_plasmon_eV": 12.95, "interband_onset_eV": null, "reflectance_percent": {"450 nm": 59, "550 nm": 68, "633 nm": 68, "650 nm": 69}, "permittivity_at_633_nm": {"ε1": -13, "ε2": 24}, "interband_ε2": {"0.5 eV": 86, "0.75 eV": 57, "1 eV": 44, "1.25 eV": 39, "1.5 eV": 35, "2 eV": 23, "3 eV": 11, "5 eV": 6.7}, "plasmonic_quality_−ε1/ε2_at_633_nm": 0.53, "colour_CIELAB": {"L*": 86, "a*": -2, "b*": 7, "C*": 7}, "sunlight_absorbed_by_an_opaque_piece_percent": 32, "daylight_through_a_10_nm_film_percent": 20, "width_of_hyperbolic_range_eV": 0.0, "absorption_of_a_small_sphere_in_water_um2_per_um3": {"400 to 700 nm": 16, "700 to 1350 nm": 3.6}, "mean_interband_ε2_from_800_to_2500_nm": 49}, "ground_state": {"method": "r²SCAN", "program": "dft", "energy_above_hull_meV_per_atom": 17, "magnetic_order": "none"}, "notes_on_the_results": {"notes": ["The free electrons' plasma energy is 4.99 eV (5.3 at 36° from a, 5.3 along b and 4.3 at 53° from c). The plasmon is given for light polarised in the direction in which the crystal conducts best. With the transitions between bands, the lowest plasmon lies at 12.95 eV, where that polarisation's ε₁ rises through zero and ε₂, with the free electrons' part, is 1.3.", "For light polarised in the direction in which the crystal conducts best, the ε₂ of the transitions between bands is already over 1 at 0.3 eV, the lowest energy that is looked at, so no onset is given. A clear window, in which it stays under 1 just above the plasmon, is looked for only where the plasmon lies under 5 eV.", "At 633 nm, depending on the polarisation, the reflectance runs from 65 to 74%, a contrast of 9 points.", "The absorption of a small sphere of it in water has no strong, clear peak between 0.5 and 5 eV, but rises to 79 μm² per μm³ by 5 eV. The sphere's plasmon needs ε₁ near −3.5 and a small ε₂."]}, "run_times": {"this_property": ["r²SCAN single point with independent-particle optics (7 atoms, 392 k-points, 196-point k-mesh for the optics, 120 bands, k·p interpolation between the k-points): 2.1 min on 4 vCPUs (AMD EPYC)."]}}